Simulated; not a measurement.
{"formula": "Zn2SiO4", "space_group": "Pnma", "property": "point defect", "of": {"defect": "Al on Zn's site"}, "method": {"name": "HSE06 supercell at one k-point, with the atoms held where r²SCAN left them after a search in PBEsol, and corrected for its size", "program": "VASP 6.6.1, with our DFT code for the band gap and the permittivities, and pydefect 0.10.1 for the correction", "known_error": "Twenty donors' levels were 0.13 eV from measured ones on average, but the eight deeper than 0.1 eV were 0.3 off and the worst 1.2."}, "notes": ["Charges from +1 to −1 were calculated, in a supercell of 112 atoms whose images lie 12.1 Å apart. There, at one mean-value k-point, away from Γ, VASP relaxed ten defect structures with PBEsol, and then, with r²SCAN, the best at each charge that the defect held. A relaxation stops, often at its first step in the second functional, once it is predicted to gain under 4 meV more in the first or 8 meV in the second, and that gain is counted. One that runs out of steps may have up to 50 meV left. The size correction (after Kumagai and Oba) uses a static permittivity of 6.2 to 6.8 by axis.", "Only the nearest neighbours are listed, so longer bonds may be left out.", "The remaining notes are on the crystal's structure and ground state.", "The measured crystal that matches it was made under high pressure, and may be only metastable at normal pressure.", "A real form can lie above another if it is made at high pressure or temperature. DFT can also misrank two forms, as r²SCAN puts rutile above anatase, and hcp Co above bcc.", "The gap in r²SCAN is typically 20 to 30% too narrow, by our tests."], "caution": "Some of these results are doubtful; see the notes after them.", "structure": {"cell": {"a": 10.279, "b": 6.657, "c": 5.064}, "sites": [["Zn", "8d", 0.156, 0.0004, 0.1755], ["Si", "4c", 0.4079, 0.25, 0.1767], ["O", "4c", 0.0606, 0.25, 0.2383], ["O", "4c", 0.3878, 0.25, 0.8567], ["O", "8d", 0.1629, 0.5497, 0.795]], "relaxed_in": "r²SCAN", "starting_structure": "a measured one from the Crystallography Open Database"}, "values": {"host_band_gap_eV": 4.71, "stable_charges": [1, 0], "further_charges_may_be_stable": true, "transition_levels": [{"charges": "+1/0", "above_valence_band_eV": 4.58, "below_conduction_band_eV": 0.12, "kind": "shallow donor"}]}, "ground_state": {"method": "r²SCAN", "program": "our DFT code", "energy_above_hull_meV_per_atom": 14, "magnetic_order": "none"}, "notes_on_the_results": {"notes": ["VASP then ran HSE06 on two of the defect's structures and on the perfect cell, with the atoms held. Those are the states that were stable in r²SCAN or might become so, and the hybrid hasn't tested any other charge. The valence-band top is the perfect cell's highest level, moved by r²SCAN's step from its k-point to the true top, and the gap of 4.7 eV is HSE06's by our DFT code.", "As the Fermi level rises through the gap, the defect's charge goes from +1 to 0. (+1/0) is shallow: no deeper state of its electron was found, and a hydrogen-like model with a calculated band mass of 0.38 free-electron masses binds it by roughly 0.12 eV. No negative state was found to be stable in the gap.", "Counting from the valence-band top, the study from r²SCAN's energies, in the same gap, has (+1/0) shallow, about 0.12 eV from the conduction-band bottom by a hydrogen-like model.", "At a charge of +1, it has 4 O at 1.78 Å, where Zn had 4 O at 1.96 to 1.98 Å.", "In HSE06 some of the charge is in a band at a charge of 0, so that state is left out.", "At a charge of −1 the extra electrons spread widely from each of the search's usual starting structures that settled in PBEsol, whose conduction band lies too low. So four distorted starting structures were relaxed again at a k-point where that band lies 0.96 eV higher. None gave a settled structure with those electrons localised in the gap. A DX centre isn't ruled out.", "These further numbers aren't settled. A state at a charge of 0 isn't counted, since some of the charge is in a band. If it is counted, then by HSE06's own states, at +1 and 0, (+1/0) lies 0.05 eV inside the conduction band. The energy of so spread an electron depends on the cell. At its one k-point, the perfect crystal's lowest empty level lies 0.43 eV above the conduction-band bottom, and the electron gains up to 0.09 eV by exchange with itself.", "A shallow level's depth isn't the hybrid's own, since the model takes its mass and permittivity from the study in r²SCAN. HSE06 often makes so wide a gap too narrow, by a few tenths of an eV or, in the widest, by over 2 eV, so levels may lie further from one edge or both than is given, and one just inside the true gap may be missed.", "The remaining notes are on the crystal's structure and ground state.", "The crystal lies 14 meV per atom above another structure of this formula, a measured one (COD 9007627) in space group R-3."]}, "run_times": {"this_property": ["Our DFT code, r²SCAN single point (28 atoms, 36 k-points): 15 s on 4 vCPUs (AMD EPYC).", "Our DFT code, HSE06 single point (28 atoms, 18 k-points): 49 s on 16 vCPUs (AMD EPYC).", "Our DFT code, r²SCAN single point with band energies (28 atoms, 64 k-points, bands at 4 k-points): 20 s on 4 vCPUs (AMD EPYC).", "Our DFT code, r²SCAN DFPT Γ-point phonons, permittivity and Born charges with their ground state (28 atoms, 36 k-points, further k-points of its own for the field's response): 82 s on 16 vCPUs (AMD EPYC).", "pydefect, finite-size charge corrections, 10 runs: 2 to 3 s each on 4 vCPUs (AMD EPYC), summing to 23 s.", "Its runs, timed or not, include those on the perfect crystal, and the semilocal search for the defect's structures."]}}